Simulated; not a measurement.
{"formula": "Rb3Ac2BiS6", "space_group": "C2/m", "property": "point defect", "of": {"defect": "Ni on Bi's site"}, "method": {"name": "HSE06 supercell at one k-point, with the atoms held where r²SCAN+rVV10 left them after a search in PBEsol, and corrected for its size", "program": "VASP 6.6.1, with our DFT code for the band gap and the permittivities, and pydefect 0.10.1 for the correction", "known_error": "Twelve levels of V to Ni in five semiconductors, none an oxide or halide, lay 0.2 eV too near the valence band on average and up to 0.75."}, "notes": ["Charges from +3 to −3 were calculated, in a supercell of 48 atoms whose images lie 11.8 Å apart. There, at one mean-value k-point, away from Γ, VASP relaxed 39 defect structures with PBEsol, and then, with r²SCAN+rVV10, the best at each charge that the defect held. A relaxation stops, often at its first step in the second functional, once it is predicted to gain under 4 meV more in the first or 8 meV in the second, and that gain is counted. One that runs out of steps may have up to 50 meV left. The size correction (after Kumagai and Oba) uses a static permittivity of 9 to 22 by axis.", "Where Ni has a partly filled d or f shell, its levels are less sure, since its structures and spins come from semilocal functionals, and a hybrid too can misplace such a shell.", "Only the nearest neighbours are listed, so longer bonds may be left out.", "In such a compound of Bi, HSE06's gap may be too wide as well as too narrow, and the levels' depths err with it.", "The remaining notes are on the crystal's structure and ground state.", "Without spin–orbit coupling, the gap in r²SCAN+rVV10 of a compound of Pb, Bi or Po can be far wider than the real one, as it is in PbTe and Bi₂Te₃.", "With spin–orbit coupling a gap in r²SCAN+rVV10 is usually too narrow, so it needn't be nearer the real one than the gap without."], "caution": "Some of these results are doubtful; see the notes after them.", "structure": {"cell": {"a": 7.508, "b": 13.004, "c": 8.04, "beta": 108.14}, "sites": [["Rb", "2a", 0, 0, 0], ["Rb", "4g", 0, 0.3337, 0], ["Bi", "2d", 0, 0.5, 0.5], ["Ac", "4h", 0, 0.1667, 0.5], ["S", "4i", 0.2467, 0, 0.7055], ["S", "8j", 0.2295, 0.3391, 0.7059]], "relaxed_in": "r²SCAN+rVV10", "starting_structure": "a calculated one from the Alexandria database"}, "values": {"host_band_gap_eV": 3.76, "stable_charges": null, "transition_levels": [{"charges": "+2/-1", "above_valence_band_eV": null, "below_conduction_band_eV": null}, {"charges": "-1/-2", "above_valence_band_eV": 2.26, "below_conduction_band_eV": 1.49}]}, "ground_state": {"method": "r²SCAN+rVV10", "program": "our DFT code", "energy_above_hull_meV_per_atom": 3, "magnetic_order": "none"}, "notes_on_the_results": {"notes": ["VASP then ran HSE06 on seven of the defect's structures and on the perfect cell, with the atoms held. Those are the states that were stable in r²SCAN or might become so, with any other spin that lay lowest in PBEsol but that neither of the two could hold, and the hybrid hasn't tested any other charge. The valence-band top is the perfect cell's highest level, moved by r²SCAN's step from its k-point to the true top, and the gap of 3.8 eV is HSE06's by our DFT code. These values leave out spin–orbit coupling, which narrows the ground state's gap by 0.53 eV.", "The study in r²SCAN has these doubts. The closed shell at a charge of +1 came out unstable beside a stable open one, from whose structure it wasn't started. So a lower form or spin of it may have been missed, and its energy and levels aren't settled. The hybrid ran only on its structures, so a level beside a charge of +1 isn't settled here either.", "As the Fermi level rises through the gap, the defect's charge seems to go from +2 to −1, then −2. (+2/−1) isn't settled, and came out 0.89 eV above the valence-band top and 2.86 eV below the conduction-band bottom. It takes more than one electron at once (negative U), and there the charge +1 lies 0.98 eV higher and 0 lies 0.38 eV higher. (−1/−2) lies 2.26 eV above the valence-band top and 1.49 eV below the conduction-band bottom.", "Counting from the valence-band top, the study from r²SCAN+rVV10's energies, in the same gap, has (+3/+2) at 0.26 eV; (+2/−1) at 0.86 eV; (−1/−2) at 2.24 eV; (−2/−3) at 3.48 eV. Not all of that study's levels are settled.", "At a charge of −1, with two unpaired electrons and 88% of the atoms' spin on one Ni, it has 3 S at 2.28 Å, where Bi had 6 S at 2.88 Å (of which 3 S are now 3.81 to 3.88 Å away), and lies 1.0 Å off the site. At a charge of −2, with one unpaired electron and 96% of the atoms' spin on one Ni, it has 3 S at 2.27 to 2.30 Å, where Bi had 6 S at 2.88 Å (of which 3 S are now 4.29 to 4.36 Å away), and lies 1.5 Å off the site. At a charge of +2, with one unpaired electron and 69% of the atoms' spin on one Ni, it has 4 S at 2.24 to 2.36 Å, where Bi had 6 S at 2.88 Å (of which 2 S are now 3.57 to 3.87 Å away), and lies 1.0 Å off the site, and one S atom has moved 2.4 Å towards the defect's site, and two S have formed a bond of 2.10 Å.", "At a charge of +2, HSE06 leaves a force of 0.8 eV/Å, net of any in the perfect cell, on an atom, so that state might gain up to some tenths of an eV by relaxing.", "In r²SCAN another spin lay about as low at a charge of +2. The hybrid may not have been run with that spin, so such a charge may be more stable than it seems here."]}, "run_times": {"this_property": ["Our DFT code, r²SCAN single point, 2 runs (12 atoms): 9 s (3×3×3 k-mesh) and 23 s (5×5×5 k-mesh) on 4 vCPUs (AMD EPYC).", "Our DFT code, r²SCAN single point with band energies, 3 runs (12 atoms, 3×3×3 k-mesh): from 13 s (bands at 75 k-points) to 14 s (bands at 78 k-points) on 16 vCPUs (AMD EPYC), summing to 40 s.", "Our DFT code, r²SCAN single point with band energies (12 atoms, 63 k-points, bands at 4 k-points): 28 s on 4 vCPUs (AMD EPYC).", "Our DFT code, HSE06 single point with band energies (12 atoms, 18 k-points, bands at 6 k-points): 3.9 min on 16 vCPUs (AMD EPYC).", "Our DFT code, r²SCAN DFPT Γ-point phonons, permittivity and Born charges with their ground state (12 atoms, 3×3×3 k-mesh, 4×4×4 k-mesh for the field's response in a reduced basis, 384-point k-mesh for the sum of the electric susceptibility): 3.8 min on 16 vCPUs (AMD EPYC).", "pydefect, finite-size charge corrections, 46 runs: 1 to 3 s each on 4 vCPUs, summing to 95 s.", "Its runs, timed or not, include those on the perfect crystal, and the semilocal search for the defect's structures."]}}